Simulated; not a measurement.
{"formula": "ZrAu5Zn4", "space_group": "P4/mmm", "property": "a calculation that gave no result", "of": {"calculation": "a Mössbauer calculation", "settings": {"element": "Au"}}, "method": {"name": "a Mössbauer calculation, for the crystal as relaxed in r²SCAN", "program": "dft"}, "notes": ["The remaining notes are on the crystal's structure and ground state.", "r²SCAN can give a metal moments that are too large, or that the real one lacks, and can choose the wrong order."], "caution": "The crystal's structure or ground state is in some doubt; see the notes after the results.", "structure": {"cell": {"a": 3.168, "c": 16.388}, "sites": [["Zr", "1a", 0, 0, 0], ["Au", "1d", 0.5, 0.5, 0.5], ["Au", "2h", 0.5, 0.5, 0.1181], ["Au", "2h", 0.5, 0.5, 0.309], ["Zn", "2g", 0, 0, 0.2134], ["Zn", "2g", 0, 0, 0.4048]], "relaxed_in": "r²SCAN", "starting_structure": "a calculated one from the Alexandria database"}, "ground_state": {"method": "r²SCAN", "program": "dft", "energy_above_hull_meV_per_atom": 27, "magnetic_order": "antiferromagnetic"}, "notes_on_the_results": {"notes": ["The electrons settled in another state when they were calculated again.", "The remaining notes are on the crystal's structure and ground state.", "In its magnetic order, a distortion strains the crystal by up to 1.9% and shifts atoms by up to 0.02 Å, which is averaged out in the structure that is given."]}, "run_times": {"this_calculation": ["r²SCAN single point with electric field gradients, 2 runs (40 atoms, 192 k-points, spin-polarised, 800 eV cutoff): 6.8 to 15 min each on 32 vCPUs (AMD EPYC)."]}}